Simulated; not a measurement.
{"step": "Ni(CH2CHCH2)(Cp)* + H* → Ni(Cp)* + CH3CHCH2*", "abbreviations": {"Cp": "cyclopentadienyl, C5H5"}, "face": "NiAl(100)", "about": "Part of a network of reactions for the thermal atomic layer deposition of NiAl on itself. The slab was cut from the crystal at rev-vdW-DF2's lattice (a = 2.881 Å), and is 8.6 Å thick, with its lowest 57% of atoms held and Al outermost. In rev-vdW-DF2 its surface energy is 26% above that of the lowest face that was tried, (110), at chemical potentials midway between those of the film's equilibria with its two neighbouring solids. In rev-vdW-DF2's tests of this slab with Cl, CO and an adatom, a finer k-mesh than the energies' moved an energy of adsorption by up to 0.02 eV (1.4%), a wider cell (where the site was the same) by 0.007 eV (0.4%), and more held layers by 0.03 eV (1.9%), where the percentages are of those energies' mean size.", "method": "Plane-wave PAW DFT in our DFT code. rev-vdW-DF2 made the structures and vibrations, from starts that learned potentials proposed, and r²SCAN+rVV10, optB88-vdW and RPBE are single points on those structures. optB88-vdW is close kin to rev-vdW-DF2, so their agreement shows little, and RPBE has no dispersion, so it binds large fragments too weakly. A star marks what is adsorbed. Each fragment is alone in its cell on a clean face, where a film that grows is crowded and rough. Energies are electronic, with no zero-point energy unless they say so. The slab is Al48Ni36, with its lowest 48 atoms held, in a cell of 1.00 nm² by 25 Å, with a dipole correction. Its k-mesh is 2×2 shifted for structures and 3×3 shifted for energies, which are extrapolated from a Gaussian smearing of 0.2 eV. Each energy had a search for lower electronic states. rev-vdW-DF2's also tested for a magnet, and the other methods have spin only where it found one. Wavenumbers are with the slab held still, so by the reduced mass the stretch of a bond to one of its atoms is too low, by up to about half where that atom is much the lighter. Reactants and products are each at their lowest found, and apart, from runs that aren't among those timed here. For a metal complex that any cycle doses, a whole silane, H2, O2, O3 and N2O, that is only among the forms in which it lands from the gas. Atoms count as bonded within 1.22 times the sum of their covalent radii plus 0.1 Å, and hollows of different stacking aren't told apart.", "search": "The learned potential PET-MAD began 32 scans, and refined the lowest. DFT tried 1 of the lowest paths, and a lower one may exist. Moves between sites and conformers are taken to be faster than the step. One calculator jumped between all these structures, which is the likely cause of any warning on its trajectory's energy.", "known_errors": ["Against 15 barriers of small molecules on Ru, Rh, Ir and NiAl, derived from measurements (three are those of functionals that match molecular beams, one of them RPBE), the mean absolute error was 0.41 eV (46% of the mean size) in rev-vdW-DF2, 0.50 (55%) in r²SCAN+rVV10, 0.35 (39%) in optB88-vdW and 0.16 (18%) in RPBE. On average rev-vdW-DF2 put the 7 from the gas 0.56 eV (77%) too low, the 5 splittings on the surface 0.29 eV (31%) too low and the 3 recombinations 0.28 eV (22%) too high. In rev-vdW-DF2, 29 differences between them of over 0.2 eV (0.87 on average) were 58% off, and 86% had the right sign. So rev-vdW-DF2 missed our pass mark (0.2 eV and 25%, with differences under 50% off and 85% right in sign). RPBE met it. Trends between faces are barely tested. No measured case had a halogen, a precursor or a large ligand, or was on Mo or a silicide.", "In all 26 whole reactions that were checked against tabulated enthalpies (of metal halides, carbonyls and RuO₄), all four methods put the way from the gaseous precursor to the film too far uphill, by a mean 1.6 to 1.9 eV a molecule (47% to 57% of the mean size). Their spread doesn't show this error, and how it's shared among the steps is unknown.", "A random 162 steps were searched again on PET-MAD alone, about three times as hard and from another seed. In rev-vdW-DF2 its top was over 0.1 eV lower (about 14% of a typical barrier) in 24, and that much higher in 11. Only 10 of the lower ones were converged saddles that lead to the products, and those were at most 0.5 eV lower.", "As a test of the program alone, VASP made r²SCAN+rVV10 single points on the same structures for 1099 steps of smaller fragments without spin. Its barriers differed from our DFT code's by a mean 0.004 eV (0.6% of their mean size), and by at most 0.03."], "outcome": "In DFT a rough band between a minimum of the reactants and one of the products showed no saddle above both, so the top is the highest minimum on it.", "top_above_the_reactants_eV": {"rev-vdW-DF2": 0.85, "r²SCAN+rVV10": 0.88, "optB88-vdW": 0.93, "RPBE": 0.85, "range": "0.08 eV, 9% of their mean size (0.08 eV without RPBE)"}, "reaction_energy_eV": {"rev-vdW-DF2": -0.95, "r²SCAN+rVV10": -0.98, "optB88-vdW": -0.91, "RPBE": -1.55, "range": "0.64 eV, 58% of their mean size (0.07 eV without RPBE)", "signs": "agree"}, "rates": {"about": "By transition-state theory, at kT/h over the highest in free energy of the top and the two sides, with no tunnelling, diffusion or count of equivalent paths. Where two fragments meet, a constant is per site, and is to be multiplied by both coverages. The adsorbate's atoms vibrate harmonically on a rigid slab, with imaginary modes and those under 50 cm⁻¹ raised to that, which understates the entropy of what is loosely bound.", "°C": [200, 300, 400], "forward": {"rev-vdW-DF2_zero_point_change_to_the_top_eV": 0.04, "rev-vdW-DF2_prefactor_over_the_top_at_300_°C_per_s": "1.3e+13", "log10_rate_constant_per_s": {"rev-vdW-DF2": [3.5, 5.2, 6.5], "r²SCAN+rVV10": [3.3, 5.0, 6.3], "optB88-vdW": [2.7, 4.6, 5.9], "RPBE": [3.6, 5.3, 6.5], "range": [0.9, 0.7, 0.6], "range_without_RPBE": [0.8, 0.6, 0.6]}}, "backward": {"rev-vdW-DF2_zero_point_change_to_the_top_eV": -0.22, "rev-vdW-DF2_prefactor_over_the_top_at_300_°C_per_s": "4.8e+11", "log10_rate_constant_per_s": {"rev-vdW-DF2": [-5.2, -2.2, 0.0], "r²SCAN+rVV10": [-5.8, -2.7, -0.5], "optB88-vdW": [-5.6, -2.5, -0.3], "RPBE": [-11.6, -7.4, -4.5], "range": [6.4, 5.2, 4.5], "range_without_RPBE": [0.6, 0.5, 0.5]}}}, "in_rev-vdW-DF2": {"apart": {"Ni(CH2CHCH2)(Cp)*": "Ni to 4 Al and 1 Ni; C to 1 Al (×6)", "H*": "H to 1 Al", "Ni(Cp)*": "Ni to 4 Al and 1 Ni", "CH3CHCH2*": "C to 1 Al (×2)"}, "along_the_path": {"before": {"eV_against_the_top_on_the_structures_mesh": 0.0, "parting_Ni1–C5_Å": 2.08, "forming_C2–H20_Å": 2.92, "bonded": "Ni to 4 Al and 1 Ni; C to 1 Al (×4); H to 1 Al and 1 Ni"}, "top": {"eV_against_the_top_on_the_structures_mesh": 0.0, "parting_Ni1–C5_Å": 2.08, "forming_C2–H20_Å": 2.92, "bonded": "Ni to 4 Al and 1 Ni; C to 1 Al (×4); H to 1 Al and 1 Ni"}, "after": {"eV_against_the_top_on_the_structures_mesh": -1.03, "parting_Ni1–C5_Å": 3.04, "forming_C2–H20_Å": 1.11, "bonded": "Ni to 4 Al and 1 Ni; C to 1 Al (×5)"}}, "at_the_top": {"bonds_to_the_slab_Å": {"Ni1–Al(s)": [2.35, 2.37, 2.45, 2.69], "Ni1–Ni(s)": [2.68], "C2–Al(s)": [2.06], "C14–Al(s)": [2.09], "C16–Al(s)": [2.05], "C18–Al(s)": [2.28], "H20–Ni(s)": [1.59], "H20–Al(s)": [2.02]}, "own_bonds_Å": {"Ni1–C5": 2.08, "C2–C5": 1.48, "Ni1–C7": 2.11, "C5–C7": 1.42, "Ni1–C10": 2.13, "C10–C12": 1.39, "C12–C14": 1.45, "C14–C16": 1.55, "Ni1–C18": 2.21, "C10–C18": 1.49, "C16–C18": 1.58}, "bader_charge_e": -3.98, "bader_charges_e": {"Ni1": -0.79, "C2": -0.56, "C5": -0.09, "C7": -0.28, "C10": -0.12, "C12": -0.08, "C14": -0.53, "C16": -0.6, "C18": -0.44}, "work_function_eV": {"clean": 4.22, "with_it": 3.71}, "d_band_centre_of_the_bonded_atoms_when_clean_eV": -1.98, "largest_move_of_a_slab_atom_Å": 0.23, "wavenumbers_cm-1": "85 100 103 139 150 160 186 197 206 218 314 326 350 393 412 437 488 491 529 549 588 673 715 742 765 784 812 835 860 890 897 932 946 968 985 987 1000 1006 1083 1130 1154 1198 1201 1225 1324 1354 1374 1376 1422 1442 2849 2875 2910 2919 2975 2999 3014 3068 3071 3089", "structure_Å": "Ni1 0.00 0.00 1.36; C2 0.72 -2.65 2.20; H3 -0.11 -3.29 2.55; H4 1.67 -3.19 2.36; C5 0.70 -1.31 2.82; H6 0.01 -1.13 3.65; C7 1.71 -0.36 2.54; H8 1.83 0.52 3.19; H9 2.66 -0.75 2.16; C10 -1.05 1.16 2.81; H11 -0.32 0.92 3.59; C12 -1.45 2.47 2.59; H13 -0.90 3.34 2.95; C14 -2.75 2.55 1.94; H15 -3.45 3.26 2.42; C16 -3.27 1.09 1.87; H17 -4.01 0.91 2.68; C18 -2.02 0.20 2.22; H19 -2.26 -0.69 2.83; H20 -1.59 -2.91 0.42; Ni(s) 0.13 -0.36 -1.29; Al(s) 0.58 -2.34 0.17; Al(s) -0.23 1.81 -0.12; Al(s) 2.07 0.22 0.07; Al(s) -1.92 -0.52 0.07; Al(s) -2.63 3.35 0.01; Al(s) -4.25 0.93 0.07; Ni(s) -1.51 -2.66 -1.15; Al(s) -1.09 -4.80 -0.09"}}, "run_times": ["a search for a fragment's poses with the learned potential PET-MAD (103 atoms): 1,336 s on 16 vCPUs (AMD EPYC).", "a search for a step's saddles with the learned potential PET-MAD (104 atoms): 1,880 s on 16 vCPUs (AMD EPYC).", "rev-vdW-DF2 search for a saddle and its ends in our DFT code, with the learned potential PET-MAD choosing the steps (104 atoms): 3,199 s on 16 vCPUs (Intel Xeon).", "rev-vdW-DF2 relaxation of a slab in our DFT code (84 atoms): 53 s on 16 vCPUs (Intel Xeon).", "rev-vdW-DF2 single point on a slab in our DFT code, with a search for lower electronic states, 3 runs (84 to 104 atoms): 25 to 516 s each on 16 vCPUs (AMD EPYC, Intel Xeon).", "r²SCAN+rVV10 single point on a slab in our DFT code, with a search for lower electronic states, 2 runs (84 to 104 atoms): 214 to 438 s each on 16 vCPUs (Intel Xeon).", "optB88-vdW single point on a slab in our DFT code, with a search for lower electronic states, 2 runs (84 to 104 atoms): 37 to 77 s each on 16 vCPUs (AMD EPYC, Intel Xeon).", "RPBE single point on a slab in our DFT code, with a search for lower electronic states, 2 runs (84 to 104 atoms): 29 to 58 s each on 16 vCPUs (AMD EPYC, Intel Xeon).", "rev-vdW-DF2 force constants of an adsorbate by finite differences in our DFT code, 4 runs (104 atoms): 369 to 1,321 s each on 16 vCPUs (AMD EPYC, Intel Xeon)."]}